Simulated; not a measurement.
{"conductor": "W (bcc)", "grain_boundary": "asymmetric 33.6° boundary (-2 -13 5)/(-3 -3 2) (Σ33)", "series": ["Asymmetric high-angle grain boundaries in W (bcc)", "The asymmetric 33.6° boundary (-2 -13 5)/(-3 -3 2) (Σ33) in cubic conductors"], "method_of_the_energies": "Plane-wave PAW DFT in our DFT code, at 0 K, without vibrations or spin–orbit coupling. The periodic cell has 292 atoms, and two boundaries about 17 Å apart, which an inversion makes alike. r²SCAN relaxed its atoms (to 0.015 eV/Å, on a coarser mesh, and without the program's test for saddles) and its third vector. The energies are single points on a mesh of 16 k-points in the whole zone, in a single layer along the normal, with a Gaussian smearing of 0.15 eV extrapolated to none, and with the search for lower electronic states on. Those in PBEsol and RPBE are on r²SCAN's structures, scaled evenly to each method's own bulk volume. The plane waves fade out smoothly around 450 eV in r²SCAN, 450 eV in PBEsol and 450 eV in RPBE. The boundary's energy is the excess over the perfect crystal, on the same k-points in the plane, so that much of their error cancels.", "method_of_the_resistance": "Landauer transmission at zero bias between two semi-infinite perfect crystals, from plane-wave PAW DFT in our DFT code, in r²SCAN, PBEsol, LAK (the meta-GGA of Lebeda, Aschebrock and Kümmel) and PBEsol+SOC (with spin–orbit coupling), all on one structure. The junction's potential comes from a slab of 412 atoms, with about 15 Å or more of each crystal, k-points that span 38 Å or more, a Gaussian smearing of 0.1 eV and no search for lower electronic states. Each crystal's potential comes from a bulk run of its own. The plane waves fade out smoothly around 330 eV in r²SCAN, 330 eV in PBEsol, 570 eV in LAK and 330 eV in PBEsol+SOC. The conductance per area, G, is averaged over the electrons' energies at 300 K, with the atoms at rest, and is summed over 42 inequivalent k-points in r²SCAN, on a fixed mesh of 10×8. With G₁ and G₂ the perfect crystals' ballistic conductances, the specific resistance is 1/G − (1/G₁ + 1/G₂)/2, a formula that takes the arriving electrons' directions to be randomised. 1 fΩ m² is 10⁻¹⁵ Ω m². The junction is one boundary of the periodic cell, cut midway to the next on each side, and not relaxed again. The program's second, refined self-consistent run was left out.", "structure_found_by": "Learned potentials only proposed the structures. 2 independent searches, and one more from their best, made 2,021 trials on the learned NEP89 and PET-MAD-XS, many with annealing, that varied the grains' slide and the boundary's number of atoms. The learned PET-MAD ranked the best. r²SCAN relaxed 5 candidates, and this is the lowest that ended soundly, as the relaxation's mesh ranked them. No larger repeat was tried, and the search kept the boundary to a layer about 10 Å thick.", "tests": "These tests began from our usual meshes, which have a single layer of k-points along the normal. We tested one randomly drawn high-angle boundary in each of nine conductors, in r²SCAN. Grains about 1.7 times as thick changed the energy by at most 3%. Outside MoSi2, they changed the resistance by 4% in Cu and by under 2% in the rest. In six, 18 Å of each crystal in place of 11, and a finer sum over k-points, each changed the resistance by under 1%. MoSi2's changed by 7% with a longer slab and by 2% with a finer sum. Searches twice as long, from other seeds, changed the energy by at most 1.9% for eight boundaries in elemental metals and eight in compounds, but two of their resistances by 5 and 9%. For one boundary each in CoAl, RhAl, IrAl, NiSi and NiSi2, 22 Å of each crystal in place of 15 changed the resistance by at most 0.4%, though a crystal's potential had strayed by up to 0.5 eV. On 15 ordered grain boundaries in 11 conductors, 25 Å of each crystal in the slab changed the resistance by at most 0.5%. As a second code, SIESTA with TBtrans repeated 21 of our smaller general boundaries and faults in PBEsol, on the same structures and by the same formula. Of those, 9 had guests, and all were drawn at random. Our DFT code's whole resistance differed from SIESTA's by a median 0.9%, and by at most 19%.", "lab_check": "This method missed its lab check. As a share of what measured polycrystals show for each boundary crossed, which is itself uncertain by up to twofold, the median resistance of three to five clean general boundaries was about 110% in Al, 30% in Cu and 30% in Ni. Against less certain measurements it was about 110% in Ag, 50% in Au and 90% in Mo. In Zn the search gave too few boundaries to compare. Earlier studies by this method missed too, as real boundaries in bulk metals resisted more than the calculated ones. These energies haven't been compared with measurements.", "geometry": {"chosen": "At random, from the boundaries with unlike planes on the two sides that fit a small periodic cell, are turned by over 15° and lie over 10° from a symmetric one, leaving out those near Σ3 to Σ11. It stands for a general boundary, but isn't a draw from a real film's.", "lower grain": {"plane": "(-2 -13 5)", "along_x": "[-1 -1 -3]"}, "upper grain": {"plane": "(-3 -3 2)", "along_x": "[-1 -1 -3]"}, "disorientation_deg": 33.6, "that_smallest_equivalent_rotation's_axis_from_the_boundary's_normal_deg": 90, "sigma": 33, "largest_strain_of_either_grain_in_the_plane_percent": 0.0, "r²SCAN_lattice_constants_A": [3.169, 3.169, 3.169]}, "energy_J_m2": {"r²SCAN": 2.71, "PBEsol": 2.59, "RPBE": 2.4}, "resistance": {"r²SCAN": {"specific_resistance_fOhm_m2": 1.36, "conductance_per_fOhm_m2": 0.393, "perfect_crystal's_ballistic_conductance_per_fOhm_m2": {"lower grain": 0.857, "upper grain": 0.834}, "percent_of_channels_reflected": {"lower grain": 54.2, "upper grain": 52.9}, "percent_that_must_reflect_for_want_of_a_channel_at_the_same_wavevector_of_this_cell": {"lower grain": 8.0, "upper grain": 6.0}, "change_in_the_resistance_on_every_other_k_point_percent": 0.4}, "PBEsol": {"specific_resistance_fOhm_m2": 1.25, "conductance_per_fOhm_m2": 0.4308, "perfect_crystal's_ballistic_conductance_per_fOhm_m2": {"lower grain": 0.948, "upper grain": 0.922}, "percent_of_channels_reflected": {"lower grain": 54.6, "upper grain": 53.3}, "percent_that_must_reflect_for_want_of_a_channel_at_the_same_wavevector_of_this_cell": {"lower grain": 9.0, "upper grain": 6.0}, "change_in_the_resistance_on_every_other_k_point_percent": 0.1}, "LAK": {"specific_resistance_fOhm_m2": 1.62, "conductance_per_fOhm_m2": 0.3358, "perfect_crystal's_ballistic_conductance_per_fOhm_m2": {"lower grain": 0.753, "upper grain": 0.722}, "percent_of_channels_reflected": {"lower grain": 55.4, "upper grain": 53.5}, "percent_that_must_reflect_for_want_of_a_channel_at_the_same_wavevector_of_this_cell": {"lower grain": 8.0, "upper grain": 4.0}, "change_in_the_resistance_on_every_other_k_point_percent": 3.5}, "PBEsol+SOC": {"specific_resistance_fOhm_m2": 1.51, "conductance_per_fOhm_m2": 0.3608, "perfect_crystal's_ballistic_conductance_per_fOhm_m2": {"lower grain": 0.797, "upper grain": 0.783}, "percent_of_channels_reflected": {"lower grain": 54.7, "upper grain": 53.9}, "percent_that_must_reflect_for_want_of_a_channel_at_the_same_wavevector_of_this_cell": {"lower grain": 8.0, "upper grain": 6.0}, "change_in_the_resistance_on_every_other_k_point_percent": -0.1}}, "its_range_across_methods_as_percent_of_their_mean": 25.8, "resistivity_that_one_such_boundary_across_a_line_every_10_nm_would_add_uOhm_cm": {"r²SCAN": 13.6, "PBEsol": 12.5, "LAK": 16.2, "PBEsol+SOC": 15.1}, "resistance_over_that_of_a_wall_that_scatters_every_electron_at_random": {"r²SCAN": 1.2, "PBEsol": 1.2, "LAK": 1.2, "PBEsol+SOC": 1.2}, "copper_by_the_same_methods": {"of": "the same boundary", "specific_resistance_fOhm_m2": {"r²SCAN": 0.208, "PBEsol": 0.207, "LAK": 0.214}, "this_one's_over_that": {"r²SCAN": 6.5, "PBEsol": 6.0, "LAK": 7.6}}, "another_form_of_this_boundary": {"about": "In r²SCAN, the next form, as the relaxation's mesh ranked them.", "energy_J_m2": 2.76, "specific_resistance_fOhm_m2": 1.42}, "the_boundary": {"about": "In r²SCAN, against the perfect crystal with as many atoms. An atom is disturbed if its dozen or so nearest neighbours lie, as a root mean square, over 0.27 Å from their places on either side.", "repeat's_area_A2": 141.3, "excess_volume_A3_per_A2": 0.3, "disturbed_atoms_per_nm2": 31.1, "thickness_of_their_layer_A": 5.4, "change_in_pairs_within_3.83_A_per_nm2": {"W–W": -11.3}, "shortest_distances_A": {"W–W": {"here": 2.54, "in_the_bulk": 2.74}}, "roomiest_hole's_distance_to_its_atoms_A": {"here": 2.14, "in_the_bulk": 1.77}}, "structure": {"repeat_in_the_plane_A": [[10.5103, 0.0, 0.0], [0.0, 13.4449, 0.0]], "lower_crystal": {"fills_the_heights_below_A": 0.0, "vectors_A": [[-5.2552, 0.0, 0.0], [0.0, -13.4449, 0.0], [0.4777, 5.2286, 0.2252]], "atoms_A": [["W", 5.016, 10.831, -0.113]]}, "atoms_between_A": [["W", 5.501, 2.615, 0.12], ["W", 0.246, 2.615, 0.12], ["W", 5.969, 7.84, 0.33], ["W", 0.714, 7.84, 0.33], ["W", 1.194, 13.073, 0.565], ["W", 6.449, 13.073, 0.565], ["W", 6.934, 4.852, 0.801], ["W", 1.679, 4.852, 0.801], ["W", 7.392, 10.082, 0.989], ["W", 2.136, 10.082, 0.989], ["W", 7.888, 1.872, 1.257], ["W", 2.633, 1.872, 1.257], ["W", 3.104, 7.087, 1.459], ["W", 8.359, 7.087, 1.459], ["W", 8.822, 12.319, 1.674], ["W", 3.567, 12.319, 1.674], ["W", 9.327, 4.106, 1.948], ["W", 4.072, 4.106, 1.948], ["W", 9.777, 9.331, 2.116], ["W", 4.522, 9.331, 2.116], ["W", 5.015, 1.133, 2.352], ["W", 10.27, 1.133, 2.352], ["W", 0.239, 6.331, 2.586], ["W", 5.494, 6.331, 2.586], ["W", 0.701, 11.575, 2.816], ["W", 5.956, 11.575, 2.816], ["W", 6.463, 3.376, 3.063], ["W", 1.208, 3.376, 3.063], ["W", 1.657, 8.591, 3.232], ["W", 6.912, 8.591, 3.232], ["W", 2.153, 0.384, 3.493], ["W", 7.408, 0.383, 3.493], ["W", 2.641, 5.572, 3.723], ["W", 7.896, 5.572, 3.723], ["W", 3.052, 10.807, 3.912], ["W", 8.308, 10.806, 3.912], ["W", 8.845, 2.646, 4.22], ["W", 3.59, 2.646, 4.22], ["W", 4.05, 7.862, 4.351], ["W", 9.305, 7.862, 4.351], ["W", 4.516, 13.072, 4.537], ["W", 9.772, 13.072, 4.537], ["W", 5.069, 4.829, 4.926], ["W", 10.325, 4.829, 4.926], ["W", 5.472, 10.029, 5.036], ["W", 0.217, 10.029, 5.036], ["W", 5.995, 1.96, 5.257], ["W", 0.739, 1.96, 5.257], ["W", 1.199, 7.131, 5.397], ["W", 6.454, 7.131, 5.398], ["W", 6.816, 12.46, 5.784], ["W", 1.561, 12.46, 5.784], ["W", 7.451, 4.086, 6.191], ["W", 2.196, 4.086, 6.193], ["W", 2.568, 9.207, 6.251], ["W", 7.824, 9.207, 6.251], ["W", 8.717, 1.037, 6.447], ["W", 3.464, 1.038, 6.448], ["W", 3.65, 6.399, 6.5], ["W", 8.905, 6.398, 6.5], ["W", 3.854, 11.506, 6.633], ["W", 9.109, 11.505, 6.633], ["W", 0.953, 6.085, 7.703], ["W", 6.208, 6.084, 7.703], ["W", 1.032, 1.662, 7.772], ["W", 6.288, 1.662, 7.773], ["W", 6.339, 10.759, 7.775], ["W", 1.084, 10.758, 7.775], ["W", 4.922, 8.463, 8.075], ["W", 10.177, 8.462, 8.078], ["W", 4.805, 3.856, 8.091], ["W", 10.06, 3.856, 8.091], ["W", 10.237, 12.944, 8.458], ["W", 4.982, 12.945, 8.459], ["W", 3.386, 6.113, 9.029], ["W", 8.642, 6.113, 9.029], ["W", 3.451, 1.709, 9.042], ["W", 8.706, 1.708, 9.042], ["W", 3.474, 10.599, 9.062], ["W", 8.73, 10.599, 9.062], ["W", 7.262, 8.37, 9.566], ["W", 2.007, 8.37, 9.567], ["W", 1.965, 3.886, 9.605], ["W", 7.221, 3.886, 9.606], ["W", 2.093, 12.884, 9.656], ["W", 7.348, 12.884, 9.657], ["W", 0.542, 6.145, 10.314], ["W", 5.797, 6.145, 10.314], ["W", 0.583, 1.69, 10.379], ["W", 5.838, 1.689, 10.38], ["W", 5.86, 10.62, 10.383], ["W", 0.605, 10.621, 10.383], ["W", 4.396, 8.37, 10.948], ["W", 9.651, 8.37, 10.948], ["W", 9.641, 3.913, 10.976], ["W", 4.386, 3.913, 10.976], ["W", 9.673, 12.876, 11.053], ["W", 4.418, 12.876, 11.053], ["W", 2.951, 6.139, 11.669], ["W", 8.206, 6.139, 11.669], ["W", 2.979, 10.612, 11.705], ["W", 8.234, 10.612, 11.705], ["W", 2.967, 1.683, 11.708], ["W", 8.223, 1.683, 11.708], ["W", 1.532, 8.372, 12.32], ["W", 6.787, 8.372, 12.32], ["W", 1.527, 3.918, 12.34], ["W", 6.783, 3.918, 12.34], ["W", 1.551, 12.874, 12.366], ["W", 6.806, 12.874, 12.366], ["W", 0.09, 6.146, 13.014], ["W", 5.345, 6.146, 13.014], ["W", 5.362, 10.614, 13.033], ["W", 0.107, 10.614, 13.033], ["W", 0.103, 1.672, 13.046], ["W", 5.358, 1.672, 13.047], ["W", 9.179, 8.375, 13.687], ["W", 3.924, 8.375, 13.687], ["W", 9.178, 3.912, 13.699], ["W", 3.923, 3.912, 13.699], ["W", 9.189, 12.867, 13.722], ["W", 3.934, 12.867, 13.722], ["W", 2.484, 6.145, 14.375], ["W", 7.739, 6.145, 14.375], ["W", 2.493, 10.619, 14.383], ["W", 7.748, 10.619, 14.383], ["W", 7.744, 1.672, 14.392], ["W", 2.489, 1.672, 14.392], ["W", 6.311, 8.379, 15.042], ["W", 1.056, 8.379, 15.042], ["W", 6.311, 3.908, 15.051], ["W", 1.056, 3.908, 15.051], ["W", 6.318, 12.866, 15.063], ["W", 1.062, 12.866, 15.062], ["W", 10.132, 6.142, 15.726], ["W", 4.877, 6.142, 15.726], ["W", 10.136, 10.619, 15.73], ["W", 4.88, 10.619, 15.73], ["W", 10.135, 1.668, 15.739], ["W", 4.88, 1.668, 15.739], ["W", 8.701, 8.379, 16.401], ["W", 3.446, 8.379, 16.401], ["W", 8.704, 12.869, 16.412], ["W", 3.449, 12.869, 16.412], ["W", 8.702, 3.905, 16.413], ["W", 3.447, 3.905, 16.413]], "upper_crystal": {"fills_the_heights_above_A": 16.746, "vectors_A": [[0.0, -4.4816, 0.0], [5.2552, 0.0, 0.0], [-1.4332, 2.2408, 0.6756]], "atoms_A": [["W", 7.268, 6.143, 17.083]]}}, "run_times": ["r²SCAN relaxation of the bulk, in our DFT code (1 atoms): 6 s on 16 vCPUs (AMD EPYC).", "search for the boundary's low forms, on the learned potentials NEP89, PET-MAD-XS and PET-MAD, 3 runs: 2,302 to 2,374 s each on 32 vCPUs (AMD EPYC).", "r²SCAN relaxation of a form of the boundary, in our DFT code, 4 runs (284 to 292 atoms): 18 to 25 s each on one H200.", "r²SCAN single points of the grains' perfect crystals, in our DFT code, 2 runs (1 atoms): 8 to 11 s each on one H200.", "r²SCAN relaxation of a form of the boundary, in our DFT code (290 atoms): 20 s on one H100.", "r²SCAN single point of the bicrystal, in our DFT code, 2 runs (286 to 292 atoms): 131 to 134 s each on one H200.", "PBEsol relaxation of the bulk, in our DFT code (1 atoms): 9 s on one H200.", "PBEsol single point of the bicrystal, in our DFT code (292 atoms): 86 s on one H200.", "PBEsol single points of the grains' perfect crystals, in our DFT code (1 atoms): 12 s on one H200.", "RPBE relaxation of the bulk, in our DFT code (1 atoms): 7 s on one H200.", "RPBE single point of the bicrystal, in our DFT code (292 atoms): 85 s on one H200.", "RPBE single points of the grains' perfect crystals, in our DFT code (1 atoms): 9 s on one H200.", "r²SCAN transmission in our DFT code, 2 runs (412 atoms): 271 to 302 s each on one H200.", "PBEsol transmission in our DFT code (412 atoms): 341 s on one H100.", "LAK transmission in our DFT code (412 atoms): 475 s on one H200.", "PBEsol+SOC transmission in our DFT code (412 atoms): 1,985 s on one H200."]}